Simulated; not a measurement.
{"formula": "YSc2Hf", "space_group": "R3m", "property": "magnetic ground state among collinear orders", "method": {"name": "r²SCAN", "program": "dft", "known_error": "On metals with no moment on V to Ni or in an f shell in our tests, it told rightly whether a magnet has a net moment or is an antiferromagnet in 4 of 7, gave moments to 7 of 18 that have no magnetic order, and made weak magnets' moments several times too large. Its competing phases and elements may have used any of our builds. Put on one zero, their energies agreed within 0.13 meV per atom in nine of ten, but about one magnetic run in fifty ended in another state."}, "notes": ["The moments are spins alone, and a site's is that within a sphere whose radius is about 0.4 of its atom's shortest bond.", "A label such as Sc1 counts that element's sites, in the structure's order.", "The values with spin–orbit coupling rest on a further run, with no atom moved and the spins started along c. All the others leave it out.", "r²SCAN can give a metal moments that are too large, or that the real one lacks, and can choose the wrong order."], "caution": "Some of these results are doubtful; see the notes after them.", "values": {"magnetic_order": "antiferromagnetic", "kind_of_order_is_decided_in_this_method": true, "net_moment_μB_per_formula_unit": 0.0, "site_moments_μB": {"Y": [0.25, -0.25], "Sc1": [0.08, -0.08], "Sc2": [0.43, -0.43]}, "with_spin_orbit": {"sizes_of_spin_moments_μB": {"Y": 0.25, "Sc": {"from": 0.08, "to": 0.42}}}, "without_it_on_the_same_k_points": {"sizes_of_spin_moments_μB": {"Y": 0.25, "Sc": {"from": 0.08, "to": 0.43}}}, "list_of_orders": [{"order": "the ground state's order", "energy_meV_per_magnetic_atom": -4.8}, {"order": "parallel spins", "energy_meV_per_magnetic_atom": 0}, {"order": "another order (0.2 μB on only half of the Sc)", "energy_meV_per_magnetic_atom": 1.7}, {"order": "parallel spins (0.1 μB on Sc)", "energy_meV_per_magnetic_atom": 4.0}]}, "structure": {"cell": {"a": 3.34, "c": 32.347}, "sites": [["Y", "3a", 0, 0, 0], ["Sc", "3a", 0, 0, 0.2452], ["Sc", "3a", 0, 0, 0.4238], ["Hf", "3a", 0, 0, 0.8352]], "relaxed_in": "r²SCAN", "starting_structure": "a calculated one from the Alexandria database"}, "ground_state": {"method": "r²SCAN", "program": "dft", "energy_above_hull_meV_per_atom": 104}, "notes_on_the_results": {"notes": ["By their coarse meshes of k-points, the list's energies can be several meV off.", "Spins are parallel out to 7.54 Å, and opposed in all of the Sc2–Y pairs at 8.09 Å and in none at 8.25 Å. The spins form (001) layers 2.9 to 7.9 Å apart, two up and two down.", "This is the lowest state found from 18 collinear starts. The list's distances and energies, per magnetic atom, are from rougher runs with fewer k-points, on the structure relaxed from parallel spins. With the two compared states relaxed and with the full k-points, this state lies 4.2 meV per magnetic atom below parallel spins. The list leaves out further states, from +22 up. The atoms that count as magnetic here are all of the Y and half of the Sc."]}}